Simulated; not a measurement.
{"material": "amorphous SiO₂/largely crystalline HfO₂ with an oxide layer of 75% Nb and 25% Mg", "family": "dipole layers between amorphous silica and largely crystalline hafnia", "design": {"dopant": "Mg", "codopant": "Nb", "share": 75}, "added_cations_1e14_per_cm2": {"Mg": 1.81, "Nb": 5.44}, "method": "Learned potentials made this structure. NEP89 quenched the two films, and PET-MAD relaxed them, and then, with every mass set to 25 u, melted the middle of the stack at 5000 K, held it at 3200 K for 4.5 ps, cooled it to 1400 K in 9 ps and then to 100 K, and relaxed it. r²SCAN at 500 eV (PAW, Γ point, dipole correction) then relaxed it for up to 12 steps, towards 0.12 eV/Å. Atoms tagged 0 stayed where the potentials put them, and those tagged 2 moved as one body. The undoped stacks' and crystalline oxides' values were calculated beforehand in the DFT code, with the same PAW files. A threshold shift is the vacuum step of a blank, which is the same stack with a layer of HfO₂, less this stack's.", "check_against_measurements": "This method missed its check: for six elements, differences between mean shifts were 0.32 V off, where 0.25 was allowed and predicting no change gives 0.44. That supports a large change's direction, and not its size. The other quantities are unchecked. No measured shift was compared for Nb.", "limits": "There is no silicon channel, gate metal or fixed charge, and the layer was put at the interface by hand. The potentials have no explicit long-range electrostatics. PET-MAD's energies favour large dipoles more than r²SCAN's do, so it probably exaggerates differences between layers. The slab's free faces can set its gap. The melt's height is fixed by an assumed volume for each oxide, which the added thickness mostly repeats.", "note": "This is one small glass. Its step scatters from glass to glass by 0.6 to 1.2 V, depending on the layer, so only the mean of many is a prediction. A state's shares are as the DFT code divides it among the atoms, and another division would give other shares.", "zero_of_the_shifts": "The blank only adds HfO₂ to HfO₂, which should shift nothing, yet its vacuum step lies 0.26 ± 0.05 V from that of the stack with no layer, for an unknown cause. So the zero of these shifts is unsure by about that much, and those from the blank were mostly more negative than the measured ones. This layer's mean shift is negative from the blank and positive from the stack with no layer, so the calculation doesn't show which way it moves a threshold.", "threshold_shift_of_all_cells_V": {"mean": -0.23, "standard_error": 0.07, "cells": 128, "mean_from_the_stack_with_no_layer": 0.035}, "r2SCAN": {"vacuum_step_hafnia_less_silica_eV": -1.52, "slab_gap_eV": 3.141, "highest_filled_state_shares": {"O": 0.95, "Si": 0.03, "Hf": 0.01, "Nb": 0.0, "Mg": 0.0}, "lowest_empty_state_shares": {"O": 0.33, "Si": 0.01, "Hf": 0.01, "Nb": 0.65, "Mg": 0.0}, "threshold_shift_V": -0.16, "largest_force_left_eV_per_angstrom": 0.084, "dopants": {"Mg": {"effective_coordination_number": 4.89, "oxygen_bond_angstrom": 2.018, "share_of_its_oxygens_on_Si": 0.2, "share_of_its_oxygens_on_Hf": 1.0}, "Nb": {"effective_coordination_number": 4.49, "oxygen_bond_angstrom": 1.901, "share_of_its_oxygens_on_Si": 0.3, "share_of_its_oxygens_on_Hf": 0.48}}, "Si_O_Si_bridges": 41, "oxygens_on_one_Si": 14, "O_O_bonds": 0}, "structure_from_the_learned_potentials": {"cell_angstrom": [10.5, 10.5, 30.0], "elements": "O O Si O O Si O Si Si O O O Si O O O O O O O O O O Si O O O O O Si Si O Si Si O O O O Si O O O O Si Si O Si Si Si O O Si Si O Si O O O Si O O O Si O Si O O Si O O O Si O O Hf O O O Hf O Hf O O O O O O Hf O O Hf O O O O O Hf O Hf O Hf O Hf O Hf Hf O Hf Hf Hf O Hf O O Hf O O Hf O Hf O Hf O O O O O O O O Hf Hf O Hf O O O O Hf O Hf O O O O O O O O Nb Nb Mg O O Nb O O O Mg O O O Nb Nb O Nb O O O", "tags": "1011100100000111101111000110011001011110001000101000001011010010000110101212212112111221121111211222112222122221212121221122122111121112222112121111111111111111111111111", "positions_angstrom": [[7.708, 8.294, 13.959], [4.267, 9.809, 9.028], [2.116, 2.678, 10.725], [6.716, 7.561, 11.617], [7.825, 7.863, 16.78], [1.011, 0.326, 6.981], [6.202, 9.382, 7.108], [7.833, 0.523, 12.403], [4.406, 6.244, 7.45], [1.91, 1.123, 5.879], [3.037, 5.492, 7.84], [6.726, 3.792, 5.42], [10.164, 8.204, 6.868], [1.24, 6.569, 10.026], [4.419, 6.056, 15.972], [3.047, 7.768, 20.025], [8.851, 3.487, 11.634], [7.624, 4.59, 7.838], [2.484, 8.904, 10.48], [5.271, 9.353, 13.211], [3.222, 3.559, 11.534], [2.646, 1.163, 10.328], [8.337, 10.475, 8.098], [10.288, 6.881, 9.41], [7.386, 8.302, 9.147], [1.743, 3.689, 9.508], [8.085, 9.668, 11.478], [5.408, 3.419, 7.702], [9.9, 5.67, 8.404], [4.626, 7.678, 19.664], [4.54, 7.397, 15.086], [10.489, 1.35, 7.686], [3.357, 1.663, 6.406], [2.186, 7.411, 11.027], [8.288, 2.269, 6.766], [1.26, 7.746, 12.319], [3.38, 6.349, 11.47], [4.284, 4.639, 13.547], [7.881, 8.236, 10.699], [9.252, 4.658, 5.916], [2.946, 2.609, 7.687], [0.332, 9.541, 6.255], [0.399, 0.386, 17.072], [2.288, 4.052, 8.015], [7.985, 3.82, 6.448], [8.599, 2.178, 9.402], [7.764, 2.787, 10.641], [4.647, 9.438, 7.487], [2.789, 10.215, 9.565], [0.233, 6.815, 6.233], [1.908, 10.267, 8.205], [6.268, 4.406, 8.691], [8.918, 1.454, 8.005], [4.84, 5.424, 6.084], [3.187, 4.949, 12.374], [10.433, 8.205, 8.482], [5.547, 6.911, 13.896], [6.614, 3.829, 10.147], [7.622, 9.087, 7.762], [9.21, 7.269, 10.588], [4.16, 0.255, 6.634], [5.475, 5.844, 8.658], [9.944, 2.604, 12.487], [4.175, 7.852, 7.24], [10.364, 5.351, 6.871], [8.543, 8.26, 6.709], [1.026, 4.237, 7.014], [6.294, 8.108, 13.087], [5.094, 8.739, 15.798], [4.233, 2.712, 5.49], [7.041, 1.577, 11.422], [5.255, 3.833, 6.105], [8.169, 0.711, 20.559], [6.708, 0.703, 24.52], [6.957, 2.385, 20.432], [6.711, 4.202, 24.53], [1.457, 0.701, 24.52], [7.028, 0.531, 13.799], [2.752, 9.443, 24.151], [3.049, 2.526, 18.896], [6.947, 5.876, 20.394], [9.478, 2.451, 22.761], [5.626, 0.621, 20.907], [0.282, 0.628, 20.796], [5.256, 3.986, 17.172], [9.15, 7.703, 24.572], [6.756, 5.949, 22.568], [5.266, 0.21, 14.783], [0.208, 6.069, 18.949], [6.753, 9.453, 22.563], [1.634, 5.926, 20.46], [3.21, 0.267, 15.6], [2.747, 10.193, 18.563], [5.554, 7.74, 21.017], [6.757, 2.459, 22.566], [10.159, 7.289, 16.918], [9.506, 4.189, 19.087], [1.505, 5.947, 22.568], [2.755, 2.447, 24.154], [6.709, 7.704, 24.521], [6.936, 9.533, 20.442], [8.113, 4.126, 20.604], [8.004, 9.449, 24.146], [4.225, 9.445, 22.761], [0.091, 0.701, 23.046], [8.005, 2.449, 24.15], [9.269, 5.917, 14.609], [8.005, 5.95, 24.153], [2.754, 5.944, 24.156], [0.09, 7.7, 23.047], [3.898, 7.697, 24.578], [6.49, 2.299, 17.1], [3.903, 4.195, 24.58], [10.082, 3.288, 13.966], [5.339, 7.697, 23.05], [2.165, 8.117, 16.938], [4.227, 5.947, 22.767], [9.636, 0.644, 19.046], [1.456, 7.696, 24.523], [0.094, 4.2, 23.051], [5.591, 4.171, 20.739], [1.615, 9.483, 20.43], [9.149, 0.697, 24.571], [9.476, 9.451, 22.755], [8.103, 2.496, 15.896], [3.897, 0.692, 24.574], [1.507, 2.457, 22.567], [5.344, 8.986, 18.954], [0.316, 4.303, 20.825], [2.748, 0.702, 20.846], [4.212, 4.139, 19.089], [5.344, 4.199, 23.054], [3.057, 7.676, 14.397], [1.733, 2.45, 20.431], [8.001, 9.651, 18.601], [4.23, 2.449, 22.767], [1.503, 9.448, 22.564], [9.153, 4.198, 24.574], [5.339, 0.697, 23.048], [8.004, 7.727, 20.414], [9.035, 7.758, 18.573], [1.46, 4.2, 24.528], [5.315, 2.457, 15.161], [9.477, 5.95, 22.764], [9.341, 1.11, 12.647], [0.119, 8.271, 14.625], [9.798, 4.324, 16.959], [6.113, 0.424, 16.631], [5.187, 6.224, 19.146], [8.993, 3.992, 15.35], [1.4, 6.448, 17.273], [6.399, 9.118, 17.267], [7.051, 4.695, 15.053], [8.132, 5.823, 18.747], [5.252, 4.408, 15.181], [1.454, 5.703, 15.628], [5.566, 2.236, 18.954], [2.887, 4.29, 20.701], [4.149, 0.86, 19.49], [8.109, 2.443, 18.576], [0.027, 9.237, 19.074], [1.756, 5.267, 13.105], [2.03, 10.083, 16.876], [8.933, 7.596, 15.22], [2.62, 5.512, 18.454], [1.412, 6.953, 14.002], [0.655, 7.683, 21.023], [0.844, 2.51, 11.706], [0.166, 2.454, 19.057]]}, "structure_after_r2SCAN": {"cell_angstrom": [10.5, 10.5, 30.0], "elements": "O O Si O O Si O Si Si O O O Si O O O O O O O O O O Si O O O O O Si Si O Si Si O O O O Si O O O O Si Si O Si Si Si O O Si Si O Si O O O Si O O O Si O Si O O Si O O O Si O O Hf O O O Hf O Hf O O O O O O Hf O O Hf O O O O O Hf O Hf O Hf O Hf O Hf Hf O Hf Hf Hf O Hf O O Hf O O Hf O Hf O Hf O O O O O O O O Hf Hf O Hf O O O O Hf O Hf O O O O O O O O Nb Nb Mg O O Nb O O O Mg O O O Nb Nb O Nb O O O", "tags": "1011100100000111101111000110011001011110001000101000001011010010000110101212212112111221121111211222112222122221212121221122122111121112222112121111111111111111111111111", "positions_angstrom": [[7.791, 8.076, 13.961], [4.267, 9.809, 9.028], [2.103, 2.597, 10.68], [6.762, 7.391, 11.598], [7.912, 7.485, 16.768], [1.011, 0.326, 6.981], [6.202, 9.382, 7.108], [7.785, 0.431, 12.36], [4.406, 6.244, 7.45], [1.91, 1.123, 5.879], [3.037, 5.492, 7.84], [6.726, 3.792, 5.42], [10.164, 8.204, 6.868], [1.232, 6.532, 10.03], [4.538, 5.718, 15.972], [3.194, 7.358, 19.983], [8.815, 3.407, 11.677], [7.624, 4.59, 7.838], [2.513, 8.801, 10.454], [5.306, 9.063, 13.247], [3.258, 3.406, 11.488], [2.622, 1.078, 10.331], [8.337, 10.475, 8.098], [10.288, 6.881, 9.41], [7.386, 8.302, 9.147], [1.745, 3.661, 9.501], [8.03, 9.582, 11.453], [5.408, 3.419, 7.702], [9.9, 5.67, 8.404], [4.773, 7.272, 19.631], [4.656, 7.064, 15.086], [10.489, 1.35, 7.686], [3.357, 1.663, 6.406], [2.241, 7.302, 11.025], [8.288, 2.269, 6.766], [1.4, 7.616, 12.375], [3.428, 6.197, 11.416], [4.338, 4.436, 13.503], [7.868, 8.158, 10.688], [9.252, 4.658, 5.916], [2.946, 2.609, 7.687], [0.332, 9.541, 6.255], [0.465, -0.026, 17.064], [2.288, 4.052, 8.015], [7.985, 3.82, 6.448], [8.599, 2.178, 9.402], [7.738, 2.744, 10.645], [4.647, 9.438, 7.487], [2.779, 10.144, 9.566], [0.233, 6.815, 6.233], [1.908, 10.267, 8.205], [6.268, 4.406, 8.691], [8.918, 1.454, 8.005], [4.84, 5.424, 6.084], [3.251, 4.792, 12.324], [10.433, 8.205, 8.482], [5.683, 6.625, 13.897], [6.609, 3.81, 10.144], [7.622, 9.087, 7.762], [9.22, 7.235, 10.586], [4.16, 0.255, 6.634], [5.475, 5.844, 8.658], [9.934, 2.476, 12.44], [4.175, 7.852, 7.24], [10.364, 5.351, 6.871], [8.543, 8.26, 6.709], [1.026, 4.237, 7.014], [6.376, 7.862, 13.103], [5.181, 8.399, 15.823], [4.233, 2.712, 5.49], [7.01, 1.514, 11.39], [5.255, 3.833, 6.105], [8.315, 0.316, 20.53], [6.88, 0.281, 24.49], [7.099, 1.981, 20.397], [6.883, 3.78, 24.499], [1.629, 0.279, 24.49], [6.988, 0.362, 13.744], [2.924, 9.021, 24.121], [3.175, 2.109, 18.864], [7.082, 5.463, 20.368], [9.65, 2.029, 22.73], [5.775, 0.212, 20.867], [0.438, 0.218, 20.756], [5.37, 3.636, 17.149], [9.322, 7.281, 24.542], [6.928, 5.527, 22.538], [5.282, -0.094, 14.802], [0.321, 5.663, 18.925], [6.925, 9.031, 22.532], [1.771, 5.508, 20.422], [3.255, -0.093, 15.593], [2.838, 9.787, 18.522], [5.699, 7.324, 20.984], [6.929, 2.037, 22.536], [10.251, 6.89, 16.884], [9.635, 3.779, 19.07], [1.677, 5.525, 22.538], [2.927, 2.025, 24.124], [6.881, 7.282, 24.491], [7.086, 9.137, 20.415], [8.261, 3.718, 20.59], [8.176, 9.027, 24.116], [4.397, 9.023, 22.73], [0.263, 0.279, 23.016], [8.177, 2.027, 24.12], [9.296, 5.639, 14.589], [8.177, 5.528, 24.123], [2.926, 5.523, 24.125], [0.262, 7.278, 23.017], [4.07, 7.275, 24.548], [6.602, 1.97, 17.068], [4.075, 3.773, 24.55], [10.169, 3.071, 13.943], [5.511, 7.275, 23.02], [2.241, 7.705, 16.937], [4.399, 5.525, 22.737], [9.776, 0.227, 19.01], [1.629, 7.275, 24.493], [0.266, 3.778, 23.02], [5.741, 3.757, 20.709], [1.756, 9.064, 20.397], [9.321, 0.275, 24.541], [9.648, 9.029, 22.724], [8.209, 2.169, 15.841], [4.069, 0.27, 24.543], [1.679, 2.035, 22.537], [5.476, 8.591, 18.935], [0.47, 3.884, 20.788], [2.901, 0.277, 20.814], [4.335, 3.726, 19.064], [5.516, 3.777, 23.024], [3.182, 7.347, 14.4], [1.87, 2.025, 20.396], [8.132, 9.26, 18.571], [4.402, 2.027, 22.736], [1.675, 9.026, 22.534], [9.325, 3.776, 24.544], [5.511, 0.275, 23.018], [8.136, 7.323, 20.384], [9.154, 7.348, 18.546], [1.632, 3.778, 24.498], [5.307, 2.129, 15.16], [9.649, 5.528, 22.734], [9.306, 0.996, 12.584], [0.204, 8.004, 14.659], [9.91, 3.997, 16.93], [6.227, 0.096, 16.594], [5.315, 5.813, 19.122], [9.064, 3.696, 15.335], [1.491, 6.022, 17.236], [6.515, 8.782, 17.246], [7.111, 4.336, 15.017], [8.25, 5.413, 18.722], [5.306, 4.077, 15.142], [1.561, 5.354, 15.555], [5.691, 1.846, 18.92], [3.037, 3.876, 20.679], [4.286, 0.439, 19.444], [8.224, 2.076, 18.534], [0.149, 8.818, 19.061], [1.796, 5.08, 13.017], [2.094, 9.678, 16.852], [9.01, 7.315, 15.207], [2.721, 5.081, 18.413], [1.501, 6.709, 14.011], [0.808, 7.258, 20.989], [0.806, 2.419, 11.62], [0.29, 2.043, 19.024]]}, "run_times": ["melt and quench of 2 cells with the learned potential PET-MAD, 64 runs (169 atoms): 3,470 to 7,090 s each on 4 vCPUs (AMD EPYC, Intel Xeon).", "r²SCAN relaxation, 128 runs (169 atoms): 114 to 1,054 s each on 16 vCPUs (AMD EPYC, Intel Xeon).", "HSE06 single point, 4 runs (169 atoms): 475 to 845 s each on 16 vCPUs (AMD EPYC, Intel Xeon)."]}